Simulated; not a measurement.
{"formula": "YNi2", "space_group": "Fd-3m", "property": "Raman spectrum", "method": {"name": "harmonic modes at Γ, from force constants by perturbation theory in r²SCAN", "program": "The DFT code, with our own scripts for the modes and their symmetries", "known_error": "In our tests on 8 metals, half of 23 measured Raman lines were met within 2.1%, but three were 13 to 15% off."}, "notes": ["The lines' areas aren't calculated.", "The k-points can move a metal's low modes far: in our tests a denser mesh raised one by half in one metal, and made a large imaginary one real in another."], "caution": "Some of these results are doubtful; see the notes after them.", "values": {"lines_allowed_by_symmetry": 1, "strongest_line_cm-1": 185, "strongest_line_percent_of_area": null, "strongest_line_efficiency_1e-9_per_cm_per_sr": null, "total_efficiency_1e-9_per_cm_per_sr": null, "lines": [{"frequency_cm-1": 185, "symmetry": "T2g", "kinetic_energy_and_motion": "Y 100%"}], "optical_modes_by_where_symmetry_allows_them": {"Raman": "T2g", "infrared": "2T1u", "neither Raman nor infrared": "A2u + Eu + T2u"}}, "structure": {"origin_choice": 2, "cell": {"a": 7.122}, "sites": [["Y", "8a", 0.125, 0.125, 0.125], ["Ni", "16d", 0.5, 0.5, 0.5]], "relaxed_in": "r²SCAN", "starting_structure": "a calculated one from the Materials Project"}, "ground_state": {"method": "r²SCAN", "program": "dft", "energy_above_hull_meV_per_atom": 5, "magnetic_order": "none"}, "notes_on_the_results": {"notes": ["In r²SCAN the crystal has no gap, so any laser would be in resonance.", "A separate calculation of its harmonic spectrum, by frozen waves, found no imaginary mode at its own wavevectors."]}, "run_times": {"this_property": ["r²SCAN DFPT Γ-point phonons with their ground state (6 atoms, 1,024 k-points): 2.7 min on 16 vCPUs (AMD EPYC)."]}}